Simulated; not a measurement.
{"material": "Hf₃Si₂ on H-terminated diamond(110)", "family": "contacts to diamond", "design": {"semiconductor": "diamond", "face": "(110)", "contact": "Hf3Si2", "termination": "H"}, "name": "Hf₃Si₂ on H-terminated diamond(110)", "semiconductor": "diamond", "semiconductor_face": "(110)", "contact": "Hf3Si2", "contact_structure": "U₃Si₂ type", "contact_space_group": "P4/mbm", "spin": "none, so any magnetic order is left out", "terminating_element": "H", "segregated_element": null, "method": "Periodic cells of alternating semiconductor and contact, each with two interfaces and its own orientation of the contact, which takes the strain. The learned potential PET-MAD chose each cell's endings and arrangement. Our DFT code then relaxed all but the semiconductor's middle in r²SCAN (PAW, 480 eV). A barrier joins r²SCAN's Fermi level to the bulk's HSE06 band edges through the electrostatic potential in that middle, with spin–orbit coupling in the valence edge. It and the interface energy are means of the cell's two interfaces. The interface energy is against the bulk semiconductor and the strained contact, whose strain energy is the learned potential's, at the chemical potentials given, which are in the middle of any range that is left free, and against the pure element for any added atoms. That with no reservoir has each cell at the potentials that favour it least, of those that the two crystals allow. A relaxation has settled once its forces are under 0.12 eV/Å and the next step promises under 0.03 eV, or once they are under 0.35 eV/Å and two steps have gained under 0.03 eV.", "check_against_measurements": {"summary": "This method failed its comparison with measurements on such contacts. Against published hole barriers of 38 contacts on bare or terminated diamond, it was 0.62 eV off (root mean square), and 0.31 eV too high on average. The difference between two contacts or terminations was 0.66 eV off, which ties with the 0.67 eV of predicting none. Compounds and interface energies are unchecked. That comparison came before terminated faces were made to keep their order, and a rerun of most of those cases was no better. The calculated gap is 5.30 eV, against a measured 5.47 (as quoted by Baumann and Nemanich, Journal of Applied Physics 83, 2072, 1998). So these values are this method's, and aren't known to be a real contact's.", "properties": {}}, "notes": ["with one cell, the barrier is that of the arrangement found, and another search could give a different one", "every interface is clean and at 0 K; the search lets the outer 3 to 4 Å of each crystal mix, which for a reactive metal can take up most or all of the contact, as that may be only 11 Å thick", "the search is short and can miss the lowest arrangement, and the barriers have no image lowering or band bending", "the k-mesh is shifted to leave out the zone's centre, so states at a band's very edge aren't sampled; a negative barrier means that the Fermi level lies in the band, and its size is rough", "VASP supplied the band edges' small steps from the k-mesh to the true extrema, and the spin–orbit shift", "each face has one terminating atom for each of its outer atoms, and the search favoured arrangements that keep that layer on it under the contact"], "caution": "Some of these results are doubtful; see the notes after them.", "electron_barrier_eV": 4.83, "hole_barrier_eV": 0.47, "hse06_band_gap_eV": 5.3, "interface_energy_J_per_m2": 1.14, "interface_energy_with_no_reservoir_J_per_m2": 1.35, "values_are": "means over the cells", "cells_without_a_result": 0, "barrier_standard_error_eV": 0.14, "barrier_standard_error_is": "from the 0.14 eV by which such a contact's cells usually scatter", "chemical_potentials_against_the_elements_eV": {"C": 0.0, "Hf": -0.7, "Si": -1.05}, "cells": [{"contact_face": "(100)", "contact_strains_percent": [3.2, 1.7], "area_angstrom2": 53.8, "formula": "C192H24Hf28Si20", "electron_barrier_eV": 4.83, "hole_barrier_eV": 0.47, "interface_energy_J_per_m2": 1.14, "k_mesh": [4, 4, 1], "largest_force_eV_per_angstrom": 0.256, "relaxation_settled": true, "thickest_mixed_layer_angstrom": 0.0, "contact_atoms": 48, "contact_atoms_over_3.6_angstrom_from_the_semiconductors": 48, "structure_from_the_learned_potential": {"lattice_angstrom": [[0.0, 7.121, 0.0], [-7.553, 0.0, 0.0], [-0.151, -1.763, 41.968]], "species": ["Hf", "Hf", "Si", "Si", "Hf", "Hf", "Hf", "Hf", "Si", "Si", "H", "H", "H", "H", "H", "H", "H", "H", "H", "H", "H", "H", "C", "C", "C", "C", "C", "C", "C", "C", "C", "C", "C", "C", "C", "C", "C", "C", "C", "C", "C", "C", "C", "C", "C", "C", "C", "C", "C", "C", "C", "C", "C", "C", "C", "C", "C", "C", "C", "C", "C", "C", "C", "C", "C", "C", "C", "C", "C", "C", "C", "C", "C", "C", "C", "C", "C", "C", "C", "C", "C", "C", "C", "C", "C", "C", "C", "C", "C", "C", "C", "C", "C", "C", "C", "C", "C", "C", "C", "C", "C", "C", "C", "C", "C", "C", "C", "C", "C", "C", "C", "C", "C", "C", "C", "C", "C", "C", "C", "C", "C", "C", "C", "C", "C", "C", "C", "C", "C", "C", "C", "C", "C", "C", "C", "C", "C", "C", "C", "C", "C", "C", "C", "C", "C", "C", "C", "C", "C", "C", "C", "C", "C", "C", "C", "C", "C", "C", "C", "C", "C", "C", "C", "C", "C", "C", "C", "C", "C", "C", "C", "C", "C", "C", "C", "C", "C", "C", "C", "C", "C", "C", "C", "C", "C", "C", "C", "C", "C", "C", "C", "C", "C", "C", "C", "C", "C", "C", "C", "C", "C", "C", "C", "C", "C", "C", "C", "C", "C", "C", "C", "C", "C", "C", "H", "H", "H", "H", "H", "H", "H", "H", "H", "H", "H", "H", "Si", "Si", "Hf", "Hf", "Hf", "Hf", "Si", "Si", "Hf", "Hf", "Si", "Si", "Hf", "Hf", "Hf", "Hf", "Si", "Si", "Hf", "Hf", "Si", "Si", "Hf", "Hf", "Hf", "Hf", "Si", "Si", "Hf", "Hf", "Si", "Si", "Hf", "Hf", "Hf", "Hf", "Si", "Si"], "cartesian_positions_angstrom": [[-1.542, 4.139, -15.865], [-5.323, 4.138, -15.866], [-5.321, 6.813, -14.857], [-1.542, 6.814, -14.857], [-7.208, 1.865, -14.58], [-3.432, 1.865, -14.581], [-3.434, 5.214, -13.714], [-7.208, 5.217, -13.707], [-1.546, 3.362, -13.28], [-5.322, 3.363, -13.276], [-6.298, 1.213, -10.329], [-7.565, 3.24, -10.325], [-1.27, 1.219, -10.332], [-5.042, 3.241, -10.33], [-2.522, 3.245, -10.325], [-3.793, 1.207, -10.329], [-6.296, 4.756, -10.318], [-5.042, 6.81, -10.321], [-2.53, 6.815, -10.32], [-3.786, 4.76, -10.322], [-7.56, 6.807, -10.319], [-1.268, 4.763, -10.318], [-7.564, 2.65, -9.407], [-1.27, 1.801, -9.408], [-3.788, 1.796, -9.408], [-5.045, 2.652, -9.409], [-6.304, 1.799, -9.407], [-5.043, 6.214, -9.406], [-2.529, 6.213, -9.407], [-6.3, 5.361, -9.406], [-2.53, 2.652, -9.407], [-7.562, 6.21, -9.403], [-3.786, 5.361, -9.407], [-1.27, 5.362, -9.403], [-1.269, 0.89, -8.178], [-3.786, 4.448, -8.178], [-3.782, 0.888, -8.176], [-6.303, 4.45, -8.177], [-5.043, 7.127, -8.179], [-6.303, 0.889, -8.176], [-7.562, 3.564, -8.18], [-2.525, 7.123, -8.178], [-5.045, 3.565, -8.18], [-7.563, 7.126, -8.177], [-2.525, 3.565, -8.177], [-1.266, 4.451, -8.172], [-1.265, 1.782, -6.919], [-6.301, 5.344, -6.917], [-3.784, 1.782, -6.919], [-3.784, 5.342, -6.92], [-6.3, 1.782, -6.918], [-7.558, 2.673, -6.919], [-5.042, 2.673, -6.92], [-5.041, 6.236, -6.922], [-1.27, 5.344, -6.915], [-7.563, 6.234, -6.917], [-2.525, 2.671, -6.918], [-2.527, 6.234, -6.919], [-5.038, 3.561, -5.662], [-7.558, 3.56, -5.661], [-3.779, 0.893, -5.663], [-3.778, 4.451, -5.664], [-5.038, 0.002, -5.663], [-6.298, 4.451, -5.663], [-6.298, 0.892, -5.663], [-1.26, 0.892, -5.663], [-2.52, 3.559, -5.661], [-2.521, 0.0, -5.661], [-7.555, -0.0, -5.659], [-1.262, 4.452, -5.662], [-5.038, 2.668, -4.406], [-6.298, 5.34, -4.405], [-3.78, 5.34, -4.406], [-2.521, 2.668, -4.404], [-3.779, 1.78, -4.406], [-5.039, 6.23, -4.407], [-0.004, 2.668, -4.406], [-2.52, 6.229, -4.404], [-6.297, 1.78, -4.406], [-1.263, 1.78, -4.405], [-7.557, 6.228, -4.406], [-1.261, 5.34, -4.405], [0.0, 0.0, -3.147], [-1.259, 4.451, -3.147], [0.0, 3.561, -3.147], [-1.259, 0.89, -3.147], [-5.036, 0.0, -3.147], [-6.294, 4.451, -3.147], [-5.036, 3.561, -3.147], [-6.294, 0.89, -3.147], [-2.518, 0.0, -3.147], [-3.777, 4.451, -3.147], [-2.518, 3.561, -3.147], [-3.777, 0.89, -3.147], [-6.294, 1.78, -1.888], [0.0, 6.231, -1.888], [-6.294, 5.341, -1.888], [0.0, 2.67, -1.888], [-3.777, 1.78, -1.888], [-5.036, 6.231, -1.888], [-3.777, 5.341, -1.888], [-5.036, 2.67, -1.888], [-1.259, 1.78, -1.888], [-2.518, 6.231, -1.888], [-1.259, 5.341, -1.888], [-2.518, 2.67, -1.888], [-5.036, 3.561, -0.629], [-6.294, 0.89, -0.629], [-5.036, 0.0, -0.629], [-6.294, 4.451, -0.629], [-2.518, 3.561, -0.629], [-3.777, 0.89, -0.629], [-2.518, 0.0, -0.629], [-3.777, 4.451, -0.629], [0.0, 3.561, -0.629], [-1.259, 0.89, -0.629], [0.0, 0.0, -0.629], [-1.259, 4.451, -0.629], [-3.777, 5.341, 0.629], [-5.036, 2.67, 0.629], [-3.777, 1.78, 0.629], [-5.036, 6.231, 0.629], [-1.259, 5.341, 0.629], [-2.518, 2.67, 0.629], [-1.259, 1.78, 0.629], [-2.518, 6.231, 0.629], [-6.294, 5.341, 0.629], [-7.553, 2.67, 0.629], [-6.294, 1.78, 0.629], [-7.553, 6.231, 0.629], [-2.518, 0.0, 1.888], [-3.777, 4.451, 1.888], [-2.518, 3.561, 1.888], [-3.777, 0.89, 1.888], [0.0, 0.0, 1.888], [-1.259, 4.451, 1.888], [0.0, 3.561, 1.888], [-1.259, 0.89, 1.888], [-5.036, 0.0, 1.888], [-6.294, 4.451, 1.888], [-5.036, 3.561, 1.888], [-6.294, 0.89, 1.888], [-1.259, 1.78, 3.147], [-2.518, 6.231, 3.147], [-1.259, 5.341, 3.147], [-2.518, 2.67, 3.147], [-6.294, 1.78, 3.147], [-7.553, 6.231, 3.147], [-6.294, 5.341, 3.147], [-7.553, 2.67, 3.147], [-3.777, 1.78, 3.147], [-5.036, 6.231, 3.147], [-3.777, 5.341, 3.147], [-5.036, 2.67, 3.147], [-2.519, 3.561, 4.405], [-7.552, 0.001, 4.405], [-3.777, 0.89, 4.405], [-2.516, 0.004, 4.405], [-1.256, 0.892, 4.405], [-0.001, 3.561, 4.405], [-5.034, 0.001, 4.404], [-6.293, 0.888, 4.403], [-5.035, 3.563, 4.405], [-3.776, 4.452, 4.405], [-1.261, 4.45, 4.406], [-6.295, 4.45, 4.404], [-3.776, 1.78, 5.661], [-2.518, 2.671, 5.661], [-7.554, 6.233, 5.662], [-6.296, 1.779, 5.659], [-3.777, 5.341, 5.663], [-1.261, 1.781, 5.66], [-5.036, 2.671, 5.662], [-7.555, 2.671, 5.663], [-5.035, 6.234, 5.66], [-2.52, 6.235, 5.662], [-1.26, 5.343, 5.662], [-6.294, 5.342, 5.659], [-3.78, 0.892, 6.917], [-5.038, -0.001, 6.918], [-7.556, 0.0, 6.92], [-6.296, 0.894, 6.919], [-2.52, 0.003, 6.92], [-2.517, 3.56, 6.918], [-7.551, 3.56, 6.921], [-1.26, 0.895, 6.916], [-1.258, 4.454, 6.92], [-5.036, 3.56, 6.921], [-3.776, 4.451, 6.918], [-6.293, 4.456, 6.918], [-5.037, 6.228, 8.176], [-3.777, 1.782, 8.177], [-7.553, 6.228, 8.18], [-6.296, 1.785, 8.18], [-2.522, 6.23, 8.177], [-1.262, 1.784, 8.178], [-1.262, 5.346, 8.182], [-3.778, 5.342, 8.177], [-7.557, 2.669, 8.182], [-2.52, 2.668, 8.178], [-5.035, 2.667, 8.18], [-6.295, 5.342, 8.182], [-5.034, 0.014, 9.409], [-1.258, 4.434, 9.412], [-6.292, 0.87, 9.409], [-7.553, 0.018, 9.411], [-3.777, 0.871, 9.405], [-3.78, 4.432, 9.407], [-1.259, 0.872, 9.405], [-2.518, 0.02, 9.406], [-2.517, 3.58, 9.408], [-5.04, 3.575, 9.414], [-6.296, 4.434, 9.413], [0.0, 3.579, 9.413], [-5.038, 6.54, 10.326], [-6.296, 1.47, 10.322], [-3.774, 1.468, 10.321], [-7.551, 6.533, 10.323], [-1.256, 5.018, 10.335], [-1.257, 1.475, 10.316], [-2.514, 6.542, 10.321], [-3.785, 5.028, 10.323], [-6.287, 5.022, 10.334], [-0.002, 2.988, 10.331], [-5.041, 2.982, 10.331], [-2.518, 2.99, 10.327], [-1.691, 5.164, 13.292], [-5.469, 5.164, 13.296], [-3.583, 7.016, 13.726], [-7.361, 7.013, 13.733], [-3.581, 3.668, 14.593], [-7.359, 3.667, 14.593], [-5.468, 1.496, 14.875], [-1.694, 1.495, 14.876], [-1.695, 5.936, 15.883], [-5.467, 5.937, 15.883], [-5.469, 3.256, 16.631], [-1.693, 3.256, 16.631], [-3.581, 1.15, 16.995], [-7.358, 1.15, 16.994], [-3.58, 4.687, 18.068], [-7.357, 4.688, 18.066], [-5.468, 6.828, 18.434], [-1.692, 6.828, 18.434], [-5.472, 2.378, 19.251], [-1.694, 2.378, 19.251], [-5.468, 5.05, 20.129], [-1.69, 5.05, 20.129], [-3.581, 0.042, 20.48], [-7.357, 0.043, 20.48], [-3.58, 3.603, 21.505], [-7.357, 3.603, 21.505], [-5.467, 1.489, 21.854], [-1.691, 1.489, 21.854], [-5.47, 5.936, 22.734], [-1.694, 5.936, 22.734], [-5.469, 3.265, 23.551], [-1.692, 3.265, 23.551], [-3.581, 1.127, 23.918], [-7.358, 1.126, 23.916], [-3.582, 4.706, 24.991], [-7.359, 4.706, 24.99], [-5.47, 6.814, 25.351], [-1.693, 6.814, 25.351]]}, "structure_relaxed_in_r2scan": {"lattice_angstrom": [[0.0, 7.121, 0.0], [-7.553, 0.0, 0.0], [-0.149, -1.776, 41.977]], "species": ["Hf", "Hf", "Si", "Si", "Hf", "Hf", "Hf", "Hf", "Si", "Si", "H", "H", "H", "H", "H", "H", "H", "H", "H", "H", "H", "H", "C", "C", "C", "C", "C", "C", "C", "C", "C", "C", "C", "C", "C", "C", "C", "C", "C", "C", "C", "C", "C", "C", "C", "C", "C", "C", "C", "C", "C", "C", "C", "C", "C", "C", "C", "C", "C", "C", "C", "C", "C", "C", "C", "C", "C", "C", "C", "C", "C", "C", "C", "C", "C", "C", "C", "C", "C", "C", "C", "C", "C", "C", "C", "C", "C", "C", "C", "C", "C", "C", "C", "C", "C", "C", "C", "C", "C", "C", "C", "C", "C", "C", "C", "C", "C", "C", "C", "C", "C", "C", "C", "C", "C", "C", "C", "C", "C", "C", "C", "C", "C", "C", "C", "C", "C", "C", "C", "C", "C", "C", "C", "C", "C", "C", "C", "C", "C", "C", "C", "C", "C", "C", "C", "C", "C", "C", "C", "C", "C", "C", "C", "C", "C", "C", "C", "C", "C", "C", "C", "C", "C", "C", "C", "C", "C", "C", "C", "C", "C", "C", "C", "C", "C", "C", "C", "C", "C", "C", "C", "C", "C", "C", "C", "C", "C", "C", "C", "C", "C", "C", "C", "C", "C", "C", "C", "C", "C", "C", "C", "C", "C", "C", "C", "C", "C", "C", "C", "C", "C", "C", "C", "C", "H", "H", "H", "H", "H", "H", "H", "H", "H", "H", "H", "H", "Si", "Si", "Hf", "Hf", "Hf", "Hf", "Si", "Si", "Hf", "Hf", "Si", "Si", "Hf", "Hf", "Hf", "Hf", "Si", "Si", "Hf", "Hf", "Si", "Si", "Hf", "Hf", "Hf", "Hf", "Si", "Si", "Hf", "Hf", "Si", "Si", "Hf", "Hf", "Hf", "Hf", "Si", "Si"], "cartesian_positions_angstrom": [[-1.545, 4.172, -15.838], [-5.322, 4.172, -15.838], [-5.322, 6.814, -14.851], [-1.546, 6.814, -14.848], [-7.21, 1.879, -14.547], [-3.434, 1.879, -14.547], [-3.434, 5.178, -13.675], [-7.21, 5.178, -13.676], [-1.546, 3.34, -13.255], [-5.322, 3.34, -13.254], [-6.294, 1.219, -10.338], [-7.551, 3.249, -10.338], [-1.259, 1.218, -10.337], [-5.037, 3.251, -10.328], [-2.521, 3.242, -10.333], [-3.778, 1.22, -10.339], [-6.285, 4.766, -10.338], [-5.038, 6.812, -10.337], [-2.508, 6.809, -10.34], [-3.778, 4.762, -10.335], [-7.553, 6.811, -10.335], [-1.261, 4.767, -10.335], [-7.552, 2.66, -9.42], [-1.259, 1.807, -9.419], [-3.778, 1.806, -9.419], [-5.036, 2.659, -9.414], [-6.294, 1.806, -9.418], [-5.035, 6.218, -9.42], [-2.515, 6.216, -9.421], [-6.292, 5.36, -9.42], [-2.519, 2.656, -9.416], [-7.55, 6.213, -9.417], [-3.775, 5.363, -9.418], [-1.257, 5.361, -9.418], [-1.256, 0.892, -8.188], [-3.772, 4.447, -8.189], [-3.774, 0.891, -8.189], [-6.294, 4.448, -8.188], [-5.034, 7.132, -8.188], [-6.295, 0.891, -8.188], [-7.552, 3.567, -8.186], [-2.515, 7.13, -8.189], [-5.034, 3.569, -8.186], [-7.552, 7.13, -8.188], [-2.514, 3.566, -8.187], [-1.257, 4.451, -8.187], [-1.258, 1.786, -6.922], [-6.294, 5.345, -6.927], [-3.777, 1.787, -6.923], [-3.776, 5.343, -6.926], [-6.293, 1.787, -6.922], [-7.553, 2.675, -6.924], [-5.035, 2.678, -6.925], [-5.034, 6.233, -6.926], [-1.257, 5.345, -6.924], [-7.552, 6.235, -6.926], [-2.517, 2.674, -6.923], [-2.517, 6.235, -6.923], [-5.032, 3.567, -5.665], [-7.55, 3.565, -5.665], [-3.773, 0.889, -5.667], [-3.772, 4.452, -5.665], [-5.032, 0.001, -5.667], [-6.292, 4.452, -5.668], [-6.291, 0.89, -5.664], [-1.256, 0.891, -5.666], [-2.514, 3.565, -5.665], [-2.514, 0.004, -5.664], [-7.551, 0.003, -5.666], [-1.256, 4.451, -5.666], [-5.035, 2.673, -4.407], [-6.295, 5.342, -4.407], [-3.773, 5.343, -4.405], [-2.516, 2.673, -4.407], [-3.775, 1.782, -4.407], [-5.035, 6.232, -4.406], [-0.001, 2.675, -4.406], [-2.515, 6.234, -4.407], [-6.296, 1.784, -4.405], [-1.257, 1.782, -4.406], [-7.554, 6.233, -4.406], [-1.259, 5.34, -4.407], [0.0, 0.0, -3.147], [-1.259, 4.451, -3.147], [0.0, 3.561, -3.147], [-1.259, 0.89, -3.147], [-5.036, 0.0, -3.147], [-6.294, 4.451, -3.147], [-5.036, 3.561, -3.147], [-6.294, 0.89, -3.147], [-2.518, 0.0, -3.147], [-3.777, 4.451, -3.147], [-2.518, 3.561, -3.147], [-3.777, 0.89, -3.147], [-6.294, 1.78, -1.888], [0.0, 6.231, -1.888], [-6.294, 5.341, -1.888], [0.0, 2.67, -1.888], [-3.777, 1.78, -1.888], [-5.036, 6.231, -1.888], [-3.777, 5.341, -1.888], [-5.036, 2.67, -1.888], [-1.259, 1.78, -1.888], [-2.518, 6.231, -1.888], [-1.259, 5.341, -1.888], [-2.518, 2.67, -1.888], [-5.036, 3.561, -0.629], [-6.294, 0.89, -0.629], [-5.036, 0.0, -0.629], [-6.294, 4.451, -0.629], [-2.518, 3.561, -0.629], [-3.777, 0.89, -0.629], [-2.518, 0.0, -0.629], [-3.777, 4.451, -0.629], [0.0, 3.561, -0.629], [-1.259, 0.89, -0.629], [0.0, 0.0, -0.629], [-1.259, 4.451, -0.629], [-3.777, 5.341, 0.629], [-5.036, 2.67, 0.629], [-3.777, 1.78, 0.629], [-5.036, 6.231, 0.629], [-1.259, 5.341, 0.629], [-2.518, 2.67, 0.629], [-1.259, 1.78, 0.629], [-2.518, 6.231, 0.629], [-6.294, 5.341, 0.629], [-7.553, 2.67, 0.629], [-6.294, 1.78, 0.629], [-7.553, 6.231, 0.629], [-2.518, 0.0, 1.888], [-3.777, 4.451, 1.888], [-2.518, 3.561, 1.888], [-3.777, 0.89, 1.888], [0.0, 0.0, 1.888], [-1.259, 4.451, 1.888], [0.0, 3.561, 1.888], [-1.259, 0.89, 1.888], [-5.036, 0.0, 1.888], [-6.294, 4.451, 1.888], [-5.036, 3.561, 1.888], [-6.294, 0.89, 1.888], [-1.259, 1.78, 3.147], [-2.518, 6.231, 3.147], [-1.259, 5.341, 3.147], [-2.518, 2.67, 3.147], [-6.294, 1.78, 3.147], [-7.553, 6.231, 3.147], [-6.294, 5.341, 3.147], [-7.553, 2.67, 3.147], [-3.777, 1.78, 3.147], [-5.036, 6.231, 3.147], [-3.777, 5.341, 3.147], [-5.036, 2.67, 3.147], [-2.517, 3.561, 4.408], [-7.552, -0.003, 4.408], [-3.774, 0.888, 4.406], [-2.516, -0.003, 4.406], [-1.258, 0.887, 4.405], [-0.002, 3.559, 4.408], [-5.034, -0.001, 4.406], [-6.293, 0.888, 4.406], [-5.034, 3.558, 4.409], [-3.777, 4.453, 4.409], [-1.258, 4.454, 4.41], [-6.295, 4.449, 4.406], [-3.779, 1.78, 5.664], [-2.52, 2.669, 5.669], [-7.556, 6.23, 5.669], [-6.298, 1.78, 5.665], [-3.779, 5.343, 5.672], [-1.261, 1.781, 5.665], [-5.039, 2.667, 5.668], [-7.556, 2.67, 5.67], [-5.037, 6.231, 5.666], [-2.521, 6.232, 5.667], [-1.263, 5.344, 5.671], [-6.296, 5.343, 5.667], [-3.779, 0.889, 6.926], [-5.04, -0.0, 6.926], [-7.553, -0.002, 6.931], [-6.298, 0.89, 6.926], [-2.52, -0.001, 6.928], [-2.517, 3.563, 6.927], [-7.554, 3.562, 6.927], [-1.259, 0.886, 6.925], [-1.259, 4.451, 6.929], [-5.039, 3.558, 6.927], [-3.78, 4.446, 6.929], [-6.296, 4.45, 6.926], [-5.04, 6.226, 8.189], [-3.78, 1.784, 8.192], [-7.555, 6.225, 8.193], [-6.299, 1.784, 8.191], [-2.522, 6.224, 8.19], [-1.262, 1.784, 8.19], [-1.261, 5.345, 8.19], [-3.781, 5.342, 8.192], [-7.557, 2.669, 8.193], [-2.521, 2.668, 8.192], [-5.04, 2.666, 8.194], [-6.298, 5.341, 8.192], [-5.038, 0.014, 9.42], [-1.261, 4.435, 9.42], [-6.296, 0.868, 9.421], [-7.554, 0.014, 9.426], [-3.779, 0.867, 9.421], [-3.78, 4.43, 9.422], [-1.259, 0.868, 9.425], [-2.518, 0.014, 9.422], [-2.52, 3.583, 9.421], [-5.039, 3.58, 9.425], [-6.298, 4.432, 9.425], [-0.004, 3.579, 9.426], [-5.038, 6.539, 10.336], [-6.289, 1.461, 10.341], [-3.782, 1.466, 10.338], [-7.558, 6.541, 10.348], [-1.263, 5.029, 10.333], [-1.261, 1.459, 10.346], [-2.514, 6.538, 10.34], [-3.777, 5.012, 10.343], [-6.303, 5.023, 10.34], [-0.004, 2.995, 10.349], [-5.041, 3.001, 10.349], [-2.516, 2.999, 10.344], [-1.695, 5.126, 13.278], [-5.472, 5.126, 13.278], [-3.583, 6.963, 13.699], [-7.36, 6.964, 13.699], [-3.583, 3.665, 14.572], [-7.36, 3.665, 14.572], [-5.472, 1.478, 14.873], [-1.695, 1.478, 14.873], [-1.696, 5.958, 15.862], [-5.471, 5.958, 15.862], [-5.472, 3.27, 16.634], [-1.695, 3.27, 16.634], [-3.583, 1.174, 16.967], [-7.36, 1.174, 16.967], [-3.583, 4.695, 18.051], [-7.36, 4.695, 18.051], [-5.472, 6.849, 18.433], [-1.695, 6.849, 18.433], [-5.472, 2.39, 19.26], [-1.694, 2.39, 19.26], [-5.472, 5.042, 20.132], [-1.695, 5.042, 20.132], [-3.583, 0.024, 20.473], [-7.36, 0.024, 20.473], [-3.583, 3.585, 21.531], [-7.36, 3.585, 21.531], [-5.472, 1.481, 21.872], [-1.695, 1.481, 21.872], [-5.471, 5.95, 22.744], [-1.695, 5.95, 22.744], [-5.471, 3.288, 23.57], [-1.695, 3.288, 23.57], [-3.583, 1.132, 23.953], [-7.36, 1.133, 23.953], [-3.583, 4.732, 25.036], [-7.36, 4.732, 25.036], [-5.472, 6.828, 25.369], [-1.695, 6.828, 25.369]]}}], "notes_on_the_results": {"notes": ["at hole barriers under 0.59 eV the Fermi level is inside r²SCAN's own valence band, whose holes may hold the barrier up", "the search could add or remove atoms at the chemical potentials given, as if from a reservoir, and the interface energy includes what that gained; had the two crystals been their only source, with pure elements left over, the same cells would give 1.35 J/m², or less if those elements reacted in turn"]}, "run_times": ["structure search with the learned potential PET-MAD, 2 runs (260 to 264 atoms): 1,261 to 1,284 s each on 16 vCPUs (Intel Xeon).", "r²SCAN relaxation in our DFT code (264 atoms): 330 s on 16 vCPUs (AMD EPYC).", "r²SCAN single point in our DFT code (264 atoms): 741 s on 16 vCPUs (AMD EPYC)."]}